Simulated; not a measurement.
{"formula": "Ca2NbO3N", "space_group": "Cmc2_1", "property": "band gap under pressure", "method": {"name": "r²SCAN, from cells of slightly less and more volume with the shape and atoms relaxed, at 0 K", "program": "dft", "known_error": "In our tests of r²SCAN on nine mostly stiff crystals without moments, the gap's dE/d ln V was on average 1.0 eV from the measured one and its dE/dP 7 meV per GPa, though a soft crystal's error per GPa can be many times that."}, "notes": ["The remaining notes are on the crystal's structure and ground state.", "In a wide-gap oxide of Ti, V, Nb, Ta, Mo or W, the gap in r²SCAN is typically 0 to 15% below the measured edge of absorption, by our tests."], "caution": "Some of these results are doubtful; see the notes after them.", "structure": {"cell": {"a": 11.104, "b": 6.1, "c": 5.836}, "sites": [["Ca", "8b", 0.148, 0.155, 0], ["Nb", "4a", 0, 0.3088, 0.4592], ["O", "4a", 0, 0.08, 0.7026], ["O", "8b", 0.1695, 0.2167, 0.398], ["N", "4a", 0, 0.4299, 0.1207]], "relaxed_in": "r²SCAN", "starting_structure": "a guess, made by putting other elements into another crystal's structure, and relaxing or resizing it with learned potentials"}, "values": {"gap_slope_with_pressure_meV_per_GPa": null, "gap_slope_with_log_volume_eV": null, "least_direct_gap_slope_with_log_volume_eV": null, "hydrostatic_bulk_modulus_GPa": 107}, "ground_state": {"method": "r²SCAN", "program": "dft", "energy_above_hull_meV_per_atom": 2, "band_gap_eV": 3.54, "magnetic_order": "none"}, "notes_on_the_results": {"notes": ["With 2% less and more volume (steps of 0.02 in ln V), and the shape and atoms relaxed, the pressure changes by +2.17 and −2.11 GPa, which is a bulk modulus of 107 GPa. Each 1% of volume changes a by −0.03%, b by 0.54% and c by 0.49%.", "The r²SCAN gap changes by −14 meV when squeezed and by −25 meV when stretched. Those make no single slope. The squeezed side alone gives a dE/d ln V of 0.69 eV and the stretched side −1.25, and neither counts as a result.", "The least direct gap changes by −10 meV when squeezed and by −44 meV when stretched. Those make no single slope. The squeezed side alone gives a dE/d ln V of 0.50 eV and the stretched side −2.20, and neither counts as a result."]}, "run_times": {"this_property": ["r²SCAN relaxation in a fixed cell, 8 runs (14 atoms, 200 k-points): from 11 s (3 steps) to 29 s (4 steps) on 16 vCPUs, summing to 2.6 min.", "r²SCAN single point with band energies, 3 runs (14 atoms, 48 k-points, bands at 37 k-points): 20 to 21 s each on 4 vCPUs (AMD EPYC), summing to 62 s.", "Together these used 47 vCPU-minutes."]}}